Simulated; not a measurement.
{"formula": "C11H12O5", "space_group": "P1", "property": "effective masses", "method": {"name": "r²SCAN+rVV10 without spin–orbit coupling or phonons, as the bare bands' conductivity masses, averaged over each edge's carriers at 300 K", "program": "The DFT code and BoltzTraP2 26.3.1"}, "notes": ["A carrier's mass is the harmonic mean over directions.", "The distance to the next band is the least at one k-point, among the states within 0.1 eV of the edge.", "Coordinates of k are in the reciprocal axes of the conventional cell.", "The remaining notes are on the crystal's structure and ground state.", "In a crystal of molecules, the gap in r²SCAN+rVV10 was typically 35 to 45% narrower than by G₀W₀ in our tests."], "caution": "Some of these results are doubtful; see the notes after them.", "structure": {"cell": {"a": 5.085, "b": 7.255, "c": 7.342, "alpha": 78.28, "beta": 70.9, "gamma": 68.31}, "sites": [["C", "1a", 0, 0, 0], ["C", "1a", 0.0664, 0.3402, 0.3728], ["C", "1a", 0.1317, 0.491, 0.4515], ["C", "1a", 0.2379, 0.067, 0.8514], ["C", "1a", 0.3446, 0.5865, 0.3088], ["C", "1a", 0.4171, 0.725, 0.3728], ["C", "1a", 0.4727, 0.5466, 0.115], ["C", "1a", 0.6096, 0.8208, 0.2495], ["C", "1a", 0.6675, 0.6401, 0.9897], ["C", "1a", 0.737, 0.778, 0.0568], ["C", "1a", 0.8421, 0.2589, 0.5173], ["H", "1a", 0.0824, 0.9307, 0.1267], ["H", "1a", 0.2145, 0.4214, 0.5778], ["H", "1a", 0.263, 0.2133, 0.3228], ["H", "1a", 0.3213, 0.7604, 0.5223], ["H", "1a", 0.4677, 0.2374, 0.8182], ["H", "1a", 0.418, 0.4433, 0.0578], ["H", "1a", 0.627, 0.0792, 0.5537], ["H", "1a", 0.6613, 0.9259, 0.3053], ["H", "1a", 0.7639, 0.6073, 0.84], ["H", "1a", 0.8097, 0.1327, 0.0448], ["H", "1a", 0.9243, 0.6081, 0.5072], ["H", "1a", 0.9824, 0.4048, 0.2463], ["O", "1a", 0.2995, 0.1965, 0.9175], ["O", "1a", 0.3603, 0.0077, 0.69], ["O", "1a", 0.7176, 0.3131, 0.6817], ["O", "1a", 0.7861, 0.1252, 0.4526], ["O", "1a", 0.927, 0.8666, 0.9255]], "relaxed_in": "r²SCAN+rVV10", "starting_structure": "a measured one from the Crystallography Open Database"}, "values": {"electron_mass_mₑ": 2.4, "electron_masses_by_direction_mₑ": {"at 15° from [110]": 1.4, "at 20° from [1−11]": 2.3, "at 12° from [10−1]": 7.8}, "electron_density_of_states_mass_mₑ": 3.3, "effective_density_of_conduction_states_at_300_K_per_cm3": 1.5e+20, "conduction_bottom_at": "zone-boundary point k = (0.5, 0.5, 0)", "distance_to_the_next_conduction_band_eV": 0.25, "hole_mass_mₑ": 4.9, "hole_masses_by_direction_mₑ": {"at 3° from a": 2.0, "at 17° from the normal to the ac plane": 9.7, "at 22° from the normal to the ab plane": 39}, "hole_density_of_states_mass_mₑ": 7.6, "effective_density_of_valence_states_at_300_K_per_cm3": 5.2e+20, "valence_top_at": "zone-boundary point k = (0.5, 0.5, 0.5)", "distance_to_the_next_valence_band_eV": 0.97}, "ground_state": {"method": "r²SCAN+rVV10", "program": "dft", "energy_above_hull_meV_per_atom": 171, "magnetic_order": "none"}, "notes_on_the_results": {"notes": ["The remaining notes are on the crystal's structure and ground state.", "Its volume ends 9% smaller than in the measured structure from which it began. The calculation leaves out thermal and zero-point expansion."], "on_the_method": {"known_error": "We have no test on crystals of molecules or on bands as narrow as its holes', whose masses depend strongly on the functional, and whose real carriers often hop as small polarons."}}, "run_times": {"this_property": ["r²SCAN+rVV10 single point with band energies, 6 runs (28 atoms, 60 k-points): from 7 s (bands at 1 k-point) to 23 s (bands at 320 k-points) on 16 vCPUs (AMD EPYC), summing to 98 s.", "BoltzTraP2, band interpolation and Boltzmann transport (28 atoms, 3 bands, 648 irreducible k-points): 8 s on 4 vCPUs (Intel Xeon).", "Together these used 27 vCPU-minutes."]}}